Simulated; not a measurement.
{"formula": "Cd4Te3S", "space_group": "Pmm2", "property": "point defect", "of": {"defect": "S vacancy"}, "method": {"name": "HSE06 supercell at one k-point, with the atoms held where r²SCAN+rVV10 left them after a search in PBEsol, and corrected for its size", "program": "VASP 6.6.1, with our DFT code for the band gap and the permittivities, and pydefect 0.10.1 for the correction", "known_error": "Seven anion vacancies' levels were 0.5 eV from measured ones on average."}, "notes": ["Charges from +2 to −2 were calculated, in a supercell of 48 atoms whose images lie 11.0 Å apart. There, at one mean-value k-point, away from Γ, VASP relaxed 13 defect structures with PBEsol, and then, with r²SCAN+rVV10, the best at each charge that the defect held. A relaxation stops, often at its first step in the second functional, once it is predicted to gain under 4 meV more in the first or 8 meV in the second, and that gain is counted. One that runs out of steps may have up to 50 meV left. The size correction (after Kumagai and Oba) uses a static permittivity of 10.3 to 10.6 by axis.", "The remaining notes are on the crystal's structure and ground state.", "Without spin–orbit coupling, a narrow gap in r²SCAN+rVV10 of a compound of Sb, Te, Hg or Tl can be too wide as well as too narrow.", "With spin–orbit coupling a gap in r²SCAN+rVV10 is usually too narrow, so it needn't be nearer the real one than the gap without."], "caution": "The crystal's structure or ground state is in some doubt; see the notes after the results.", "values": {"host_band_gap_eV": 1.35, "stable_charges": [2, 0], "transition_levels": [{"charges": "+2/0", "above_valence_band_eV": 0.85, "below_conduction_band_eV": 0.5}]}, "structure": {"cell": {"a": 4.493, "b": 9.017, "c": 6.305}, "sites": [["Cd", "1a", 0, 0, 0], ["Cd", "1b", 0, 0.5, 0.0561], ["Cd", "2h", 0.5, 0.2697, 0.4989], ["Te", "1c", 0.5, 0, 0.2673], ["Te", "2g", 0, 0.2628, 0.7653], ["S", "1d", 0.5, 0.5, 0.2623]], "relaxed_in": "r²SCAN+rVV10", "starting_structure": "a calculated one, made by putting other elements into a structure from the Materials Project or the Crystallography Open Database and relaxing it with the learned potential PET-OMat"}, "ground_state": {"method": "r²SCAN+rVV10", "program": "our DFT code", "energy_above_hull_meV_per_atom": 21, "magnetic_order": "none"}, "notes_on_the_results": {"notes": ["VASP then ran HSE06 on four of the defect's structures and on the perfect cell, with the atoms held. Those are the states that were stable in r²SCAN or might become so, and the hybrid hasn't tested any other charge. The valence-band top is the perfect cell's highest level, moved by r²SCAN's step from its k-point to the true top, and the gap of 1.3 eV is HSE06's by our DFT code. These values leave out spin–orbit coupling, which narrows the ground state's gap by 0.18 eV.", "As the Fermi level rises through the gap, the defect's charge goes from +2 to 0. (+2/0) lies 0.85 eV above the valence-band top and 0.50 eV below the conduction-band bottom. It takes more than one electron at once (negative U), and there the charge +1 lies 0.44 eV higher by a hydrogen-like estimate. No negative state was found to be stable in the gap (though the crossing (0/−1) lies only 0.30 eV inside the conduction band).", "Counting from the valence-band top, the study from r²SCAN+rVV10's energies, in the same gap, has (+2/0) at 0.60 eV.", "At a charge of +2, its 4 nearest Cd (at first 2.56 to 2.60 Å away) move about 0.85 Å outwards. At a charge of 0, its 4 nearest Cd (at first 2.56 to 2.60 Å away) move by up to 0.9 Å outwards and 0.6 Å inwards.", "The remaining notes are on the crystal's structure and ground state.", "Another structure of this formula, one from Alexandria in space group Pmn2_1, lies 7 meV per atom below the crystal."]}, "run_times": {"this_property": ["Our DFT code, r²SCAN single point, 2 runs (8 atoms): 12 s (140 k-points) and 21 s (36 k-points) on 4 vCPUs (AMD EPYC).", "Our DFT code, r²SCAN single point with band energies, 4 runs (8 atoms): from 11 s (96 k-points, bands at 4 k-points) to 65 s (96 k-points, bands at 108 k-points) on 4 vCPUs, summing to 2.3 min.", "Our DFT code, HSE06 single point (8 atoms, 72 k-points): 81 s on 16 vCPUs (AMD EPYC).", "Our DFT code, r²SCAN DFPT Γ-point phonons, permittivity and Born charges with their ground state (8 atoms, 96 k-points, 350-point k-mesh for the density and further k-points of its own for the field's response): 9.9 min on 4 vCPUs (Intel Xeon Platinum 8488C).", "pydefect, finite-size charge corrections, 16 runs: 2 to 4 s each on 4 vCPUs (AMD EPYC), summing to 41 s.", "Its runs, timed or not, include those on the perfect crystal, and the semilocal search for the defect's structures."]}}